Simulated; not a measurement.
{"formula": "Nd3MoO7", "space_group": "P2_12_12_1", "property": "relaxed structure and formation energy", "method": {"name": "r²SCAN+U (U = 2.7 eV on Mo)", "program": "our DFT code", "known_error": "On oxides and halides with a U in our tests, it missed measured formation enthalpies by 0.03 eV per atom and volumes by 1% on average. Its competing phases and elements may have used any of our builds. Put on one zero, their energies agreed within 0.13 meV per atom in nine of ten, but about one magnetic run in fifty ended in another state."}, "notes": ["The hull is built from a list of measured and predicted phases of these elements, in the same method. Most of those were relaxed by a learned potential and then loosely by DFT, which in a few left the potential's cell as it was.", "The energies of the metals with a U, and of O₂, F₂ and Cl₂, each have a shift that is fitted to measured formation enthalpies.", "A label such as Nd1 counts that element's sites, in the structure's order.", "The formation energy is relative to double hcp Nd, Mo's fitted energy and O₂'s fitted energy.", "Our list of phases has no other structure of this formula, so none was compared.", "Nd is calculated as trivalent, with its 4f electrons held in the core, so their moment and levels are left out. Its PAW file is pslibrary's, regenerated with an added f projector that was set by agreement with VASP.", "Holding 4f in the core leaves false steps in formation energy from one lanthanide to the next. In our tests against measurement, and relative to La₂O₃, the sesquioxides in plain r²SCAN are bound too weakly by 0.4 eV for each Pr, 0.25 for Nd and 0.1 for Sm, and too strongly by up to 0.1 for Tb to Er and 0.2 for Tm. Gd's and Lu's, with 4f in the valence, are 0.15 and 0.2 too weak on that scale. The steps are smaller in alloys. The energy above the hull mostly cancels these steps. A frozen 4f shell overstates the lanthanides' contraction. In our r²SCAN tests against measured cells, insulators' volumes were typically 2% too large with Pr or Nd and 1 to 2% too small with Dy to Tm, against 0.5% too large with Y, La or Lu.", "The gap in r²SCAN+U may be too narrow, but a U on Mo or W can also open a gap in a crystal that is really a metal.", "r²SCAN+U can choose the wrong magnetic order, or give one to a crystal that really has none.", "A U can give moments to a compound with one d electron that really has none, as it does the metal SrVO₃, and VO₂, whose ions really pair."], "caution": "Some of these results are doubtful; see the notes after them.", "values": {"formation_energy_eV_per_atom": -3.266, "energy_above_hull_meV_per_atom": 0, "band_gap_eV": 1.68, "gap_is_direct": false, "least_direct_gap_eV": 1.82, "density_g_per_cm3": 6.75, "volume_Å3_per_atom": 14.32, "magnetic_order_without_4f_moments": "antiferromagnetic", "kind_of_order_is_decided_in_this_method": true, "net_moment_without_4f_moments_μB_per_formula_unit": 0.0, "dimensions_of_bonding": 3, "is_polar": false, "nearest_neighbours_Å": {"Mo–O": 1.85, "Nd–O": 2.3}, "neighbours": {"Nd1 and Nd2": "7 O at 2.30 to 2.60 Å [more O from 3.04 Å]", "Nd3": "7 O (6 at 2.36 to 2.51 and 1 at 2.99 Å) [2 more O at 3.51 to 3.59 Å]", "Mo": "6 O at 1.85 to 2.13 Å [MoO₆ octahedron, uneven bonds, angles 82 to 101°]", "O1 and O3": "4 Nd at 2.30 to 2.44 Å", "O2": "2 Mo at 1.96 and 2.05 Å (142° apart) and 2 Nd at 2.57 and 2.60 Å", "O4": "1 Mo at 1.85 Å and 2 Nd at 2.51 and 2.52 Å", "O5": "1 Mo at 1.96 Å and 3 Nd (1 at 2.42, 1 at 2.44 and 1 at 2.99 Å)", "O6 and O7": "1 Mo at 1.94 to 2.13 Å and 3 Nd at 2.36 to 2.52 Å"}, "shortest_distances_of_other_pairs_Å": {"Nd–Mo": 3.41, "Nd–Nd": 3.65, "Mo–Mo": 3.8}, "lowest_mixture_of_other_formulas": [{"formula": "Nd5Mo2O12", "space_group": "P1", "share_of_atoms": 0.576, "formation_energy_eV_per_atom": -3.23, "structure_is_by_analogy": true}, {"formula": "Nd2MoO6", "space_group": "I4_1/acd", "share_of_atoms": 0.273, "formation_energy_eV_per_atom": -3.094, "structure_is_from": "the Materials Project"}, {"formula": "Nd2O3", "space_group": "Ia-3", "share_of_atoms": 0.151, "formation_energy_eV_per_atom": -3.705, "structure_is_from": "the Materials Project"}], "energy_above_that_mixture_meV_per_atom": -1}, "structure": {"cell": {"a": 7.596, "b": 7.631, "c": 10.868}, "sites": [["Nd", "4a", 0.0047, 0.0414, 0.2838], ["Nd", "4a", 0.0037, 0.5559, 0.7703], ["Nd", "4a", 0.237, 0.2096, 0.0048], ["Mo", "4a", 0.2497, 0.2541, 0.4996], ["O", "4a", 0.001, 0.2876, 0.8676], ["O", "4a", 0.005, 0.6656, 0.9938], ["O", "4a", 0.0153, 0.7555, 0.3673], ["O", "4a", 0.196, 0.3752, 0.3572], ["O", "4a", 0.2157, 0.4392, 0.6229], ["O", "4a", 0.2135, 0.9273, 0.1226], ["O", "4a", 0.2106, 0.9604, 0.8778]], "relaxed_in": "r²SCAN+U (U = 2.7 eV on Mo)", "before_relaxation": {"source": "a calculated one from the Materials Project", "space_group": "P2_12_12_1", "cell": {"a": 7.662, "b": 7.724, "c": 10.951}, "sites": [["Nd", "4a", 0.0015, 0.037, 0.2767], ["Nd", "4a", 0.0016, 0.5489, 0.769], ["Nd", "4a", 0.239, 0.2093, 0.0055], ["Mo", "4a", 0.2464, 0.2519, 0.4988], ["O", "4a", 0.0029, 0.282, 0.8668], ["O", "4a", 0.0032, 0.6867, 0.9929], ["O", "4a", 0.0131, 0.7593, 0.3681], ["O", "4a", 0.2081, 0.3895, 0.3531], ["O", "4a", 0.2172, 0.4358, 0.6204], ["O", "4a", 0.2179, 0.9393, 0.127], ["O", "4a", 0.2179, 0.9577, 0.8808]]}}, "notes_on_the_results": {"notes": ["DFT reaches this structure both by itself and after a learned potential has taken the relaxation's first steps. No distortion of lower symmetry was looked for, except any that an order of spins or orbitals brings, so the crystal may be unstable against one.", "Through their 7 O, Nd1 and Nd2 each share edges with 5 Nd and 2 Mo, and corners with 4 Nd and 2 Mo. Through its 7 O, Nd3 shares edges with 8 Nd and 1 Mo, and corners with 2 Nd and 1 Mo. Through its 6 O, Mo shares edges with 5 Nd, and corners with 5 Nd and 2 Mo (Mo–O–Mo 142°).", "The relaxed crystal is itself among the listed phases, one from the Materials Project, and the Materials Project or the COD lists a sample in its space group.", "Occupations of the d shells' natural orbitals, out of 1 for each spin, with U = 2.7 eV on Mo: Mo, majority 0.97, 0.41, 0.37, 0.34, 0.32 and minority 0.39, 0.37, 0.30, 0.28, 0.21.", "The electrons with a U may settle in several states, and this is the lowest that a search found in this cell.", "The band gap is indirect, from a point near k = (0.5, 0.33, 0.39) to Γ. The least direct gap lies at the zone-boundary point k = (0, 0, 0.5). Here k is in the reciprocal axes of the conventional cell."]}, "run_times": {"relaxation_and_ground_state": ["The learned potential PET-OMat, first guess at the structure, which DFT may not use (44 atoms): 14 s on 4 vCPUs (AMD EPYC).", "Our DFT code, r²SCAN+U single point, 29 runs (spin-polarised): from 15 s (44 atoms, 8 k-points, light settings) to 2.3 min (88 atoms, 32 k-points, light settings) on 16 vCPUs (AMD EPYC), summing to 27 min.", "Our DFT code, r²SCAN+U single point (44 atoms, 3×3×3 k-mesh, light settings): 40 s on 4 vCPUs (AMD EPYC).", "Our DFT code, r²SCAN+U search for the lowest filling of the orbitals, 3 runs (44 atoms, 4 k-points, spin-polarised, light settings): 61 s to 25 min each on 4 vCPUs (AMD EPYC), summing to 44 min.", "Our DFT code, r²SCAN+U relaxation, 5 runs (spin-polarised): from 1.8 min (44 atoms, 3×3×3 k-mesh, 9 steps) to 4.7 min (88 atoms, 12 k-points, 8 steps) on 16 vCPUs (AMD EPYC), summing to 14 min.", "Our DFT code, r²SCAN+U single point, 4 runs (44 atoms, 3×3×3 k-mesh, spin-polarised): 69 to 92 s each on 16 vCPUs (AMD EPYC), summing to 5.2 min.", "Our DFT code, r²SCAN+U single point with band energies, 3 runs (44 atoms, 72 k-points, spin-polarised): from 1.9 min (bands at 15 k-points) to 2.5 min (bands at 40 k-points) on 16 vCPUs (AMD EPYC), summing to 6.6 min.", "Together these used 17 vCPU-hours."]}}